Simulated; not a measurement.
{"formula": "SrPtZn2Sn", "space_group": "Imm2", "property": "optical response and colour of a metal", "method": {"name": "r²SCAN", "program": "dft", "known_error": "In our tests on 21 metals, its reflectance near 633 nm missed the measured one by 4 percentage points in the median, but by 19 to 28 in copper, TiN and AuAl₂, and in an earlier test by 38 in VN."}, "notes": ["The spectrum is that of independent particles, without local fields or spin–orbit coupling. The free electrons' damping isn't calculated, but taken as 0.1 eV. The transitions between bands are smeared by 0.1 eV, and their lifetimes, which would smooth peaks and dips, are left out.", "A reflectance is a flat surface's at normal incidence, and the colour is that of its mirror reflection in daylight. They and ε are means over polarisations. The film is free-standing and has that mean ε, and the sunlight is AM1.5G. The sphere is far smaller than the wavelength, and a value for a range is a mean over photon energy.", "The lowest plasmon is taken as the first energy at which ε₁ rises through zero with an ε₂ under 2, or under 5 if that zero is sharp. The strongest peak of energy loss can lie far higher. Over 8 eV ε₁ often grazes zero, so the plasmon can be many eV wide, and another zero could have counted. Its energy hasn't been tested against measurement."], "values": {"unscreened_plasma_energy_of_free_electrons_eV": 5.09, "least_unscreened_plasma_energy_over_polarisations_eV": 4.33, "polarisation_of_plasmon_and_onset": "along b", "lowest_plasmon_eV": 12.1, "interband_onset_eV": null, "reflectance_percent": {"450 nm": 58, "550 nm": 68, "633 nm": 70, "650 nm": 69}, "permittivity_at_633_nm": {"ε1": -14, "ε2": 20}, "interband_ε2": {"0.5 eV": 51, "0.75 eV": 40, "1 eV": 31, "1.25 eV": 28, "1.5 eV": 28, "2 eV": 18, "3 eV": 6.6, "5 eV": 4.9}, "plasmonic_quality_−ε1/ε2_at_633_nm": 0.7, "colour_CIELAB": {"L*": 86, "a*": -1, "b*": 8, "C*": 8}, "sunlight_absorbed_by_an_opaque_piece_percent": 34, "daylight_through_a_10_nm_film_percent": 28, "width_of_hyperbolic_range_eV": 0.0, "absorption_of_a_small_sphere_in_water_um2_per_um3": {"400 to 700 nm": 24, "700 to 1350 nm": 4.6}, "mean_interband_ε2_from_800_to_2500_nm": 34}, "structure": {"cell": {"a": 4.411, "b": 4.473, "c": 11.07}, "sites": [["Sr", "2a", 0, 0, 0], ["Pt", "2a", 0, 0, 0.3828], ["Zn", "2a", 0, 0, 0.6083], ["Zn", "2b", 0, 0.5, 0.7605], ["Sn", "2b", 0, 0.5, 0.2507]], "relaxed_in": "r²SCAN", "starting_structure": "a calculated one from the Alexandria database"}, "ground_state": {"method": "r²SCAN", "program": "dft", "energy_above_hull_meV_per_atom": 79, "magnetic_order": "none"}, "notes_on_the_results": {"notes": ["The free electrons' plasma energy is 5.09 eV (5.4 along a, 5.5 along b and 4.3 along c). The plasmon is given for light polarised along b, where the crystal conducts best. With the transitions between bands, the lowest plasmon lies at 12.10 eV, where that polarisation's ε₁ rises through zero and ε₂, with the free electrons' part, is 0.86.", "Up to 8 eV, the mean ε₂ of the transitions between bands has local peaks of 51 at 0.5 eV and 8.5 at 3.8 eV. For light polarised along b, the ε₂ of the transitions between bands is already over 1 at 0.3 eV, the lowest energy that is looked at, so no onset is given. A clear window, in which it stays under 1 just above the plasmon, is looked for only where the plasmon lies under 5 eV.", "Between 0.5 and 5 eV, a small sphere of it in water absorbs with its most prominent peak at 3.24 eV, where its cross-section for each volume is 52 μm² per μm³ and ε is −1.5 + 5.6i for the polarisation that absorbs most. By 5 eV that cross-section has risen further, to 100. The sphere's plasmon needs ε₁ near −3.5 and a small ε₂.", "From 3.41 eV to 3.83 eV, ε₁ is negative for one polarisation and positive for another, and that is the widest of several such stretches. But to count as hyperbolic it has to be larger in size than ε₂ in both, and no such range is 0.05 eV wide. Within that stretch it comes nearest at 3.65 eV, where ε is −1.7 + 8.2i along a, −0.88 + 7.8i along b and 1.6 + 7.7i along c."]}, "run_times": {"this_property": ["r²SCAN single point with independent-particle optics (5 atoms, 576 k-points, 77 bands, k·p interpolation between the k-points): 75 s on 4 vCPUs (AMD EPYC)."]}}